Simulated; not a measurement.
{"material": "amorphous SiO₂/largely crystalline HfO₂ with an oxide layer of 50% Dy and 50% Ga", "family": "dipole layers between amorphous silica and largely crystalline hafnia", "design": {"dopant": "Ga", "codopant": "Dy", "share": 50}, "added_cations_1e14_per_cm2": {"Dy": 3.63, "Ga": 3.63}, "method": "Learned potentials made this structure. NEP89 quenched the two films, and PET-MAD relaxed them, and then, with every mass set to 25 u, melted the middle of the stack at 5000 K, held it at 3200 K for 4.5 ps, cooled it to 1400 K in 9 ps and then to 100 K, and relaxed it. r²SCAN in our DFT code at 500 eV (PAW, Γ point, dipole correction) then relaxed it for up to 12 steps, towards 0.12 eV/Å. Atoms tagged 0 stayed where the potentials put them, and those tagged 2 moved as one body. The undoped stacks' and crystalline oxides' values were calculated beforehand in our DFT code, with the same PAW files. A threshold shift is the vacuum step of a blank, which is the same stack with a layer of HfO₂, less this stack's. The learned potential is poor for open 4f shells, so it melted Y in place of Dy, and only the DFT relaxation tells the two apart. There Dy is trivalent, with its 4f electrons held in the core, so their levels are left out of the gap.", "check_against_measurements": "This method missed its check: for six elements, differences between mean shifts were 0.32 V off, where 0.25 was allowed and predicting no change gives 0.44. That supports a large change's direction, and not its size. The other quantities are unchecked. Measured with Dy alone, in other stacks: about −0.25 V from a 1 nm cap, of which an unknown share reached the interface (Van Elshocht et al., Journal of Vacuum Science and Technology B 27, 209, 2009). No measured shift was compared for Ga.", "limits": "There is no silicon channel, gate metal or fixed charge, and the layer was put at the interface by hand. The potentials have no explicit long-range electrostatics. PET-MAD's energies favour large dipoles more than r²SCAN's do, so it probably exaggerates differences between layers. The slab's free faces can set its gap. The melt's height is fixed by an assumed volume for each oxide, which the added thickness mostly repeats.", "note": "This is one small glass. Its step scatters from glass to glass by 0.6 to 1.2 V, depending on the layer, so only the mean of many is a prediction. A state's shares are as our DFT code divides it among the atoms, and another division would give other shares.", "caution": "Some of these results are doubtful; see the notes after them.", "zero_of_the_shifts": "The blank only adds HfO₂ to HfO₂, which should shift nothing, yet its vacuum step lies 0.26 ± 0.05 V from that of the stack with no layer, for an unknown cause. So the zero of these shifts is unsure by about that much, and those from the blank were mostly more negative than the measured ones. This layer's mean shift is negative from the blank and positive from the stack with no layer, so the calculation doesn't show which way it moves a threshold.", "threshold_shift_of_all_cells_V": {"mean": -0.204, "standard_error": 0.069, "cells": 127, "mean_from_the_stack_with_no_layer": 0.061}, "r2SCAN": {"vacuum_step_hafnia_less_silica_eV": -0.869, "slab_gap_eV": 4.2, "highest_filled_state_shares": {"O": 0.94, "Si": 0.01, "Hf": 0.03, "Dy": 0.0, "Ga": 0.02}, "lowest_empty_state_shares": {"O": 0.57, "Si": 0.07, "Hf": 0.09, "Dy": 0.2, "Ga": 0.07}, "threshold_shift_V": -1.059, "largest_force_left_eV_per_angstrom": 0.111, "dopants": {"Dy": {"effective_coordination_number": 5.34, "oxygen_bond_angstrom": 2.268, "share_of_its_oxygens_on_Si": 0.5, "share_of_its_oxygens_on_Hf": 0.55}, "Ga": {"effective_coordination_number": 3.86, "oxygen_bond_angstrom": 1.85, "share_of_its_oxygens_on_Si": 0.47, "share_of_its_oxygens_on_Hf": 0.47}}, "Si_O_Si_bridges": 40, "oxygens_on_one_Si": 16, "O_O_bonds": 0}, "structure_from_the_learned_potentials": {"cell_angstrom": [10.5, 10.5, 29.0], "elements": "O O O O Si O O Si Si Si O O Si O O O O Si Si O O O O O Si Si O Si O O O O O Si Si Si O Si Si Si Si O O O O O O Si O O O O O O O O O O Si Si Si O O Si O O Si O O O Si O O O O O Hf O O Hf O O O O Hf O O O O O O O Hf O Hf O Hf O O Hf O O Hf Hf Hf Hf O Hf Hf O O Hf O O Hf O O O O O O Hf Hf O Hf O O O O O Hf Hf Hf O O Hf O Hf O O Hf O O O Dy O O O Ga Dy O O Ga Ga O O O O Ga O O Dy O Dy", "tags": "10110100000110001001000101100101011111111000110110010101111011101001000121111222212212211111221112221112111221121212212121112112121222221221122211111111111111111111", "positions_angstrom": [[9.757, 7.278, 15.51], [8.428, 9.501, 7.43], [1.326, 2.806, 9.575], [7.458, 6.583, 11.166], [6.46, 1.243, 5.954], [5.876, 5.531, 12.859], [7.334, 5.438, 5.671], [0.918, 10.482, 6.468], [5.293, 10.36, 8.199], [8.407, 6.592, 6.129], [3.147, 2.494, 6.037], [2.89, 7.92, 8.954], [7.757, 8.146, 11.187], [2.041, 4.934, 6.007], [6.105, 4.55, 7.921], [6.341, 0.931, 7.546], [5.098, 10.37, 9.811], [0.314, 2.493, 8.281], [7.405, 8.448, 8.126], [2.187, 10.284, 10.192], [0.814, 1.424, 7.19], [8.409, 8.034, 5.299], [5.873, 8.886, 7.737], [4.846, 5.077, 10.321], [0.693, 5.272, 6.875], [6.31, 0.044, 10.939], [9.277, 1.974, 11.459], [3.574, 0.929, 6.082], [9.287, 2.164, 8.674], [4.861, 2.621, 9.535], [3.861, 0.274, 7.558], [3.927, 1.024, 13.806], [2.281, 0.068, 5.57], [1.771, 9.17, 9.097], [3.692, 0.242, 15.194], [1.186, 4.065, 10.656], [3.402, 5.519, 12.606], [1.774, 6.789, 9.419], [9.005, 1.22, 10.023], [7.422, 5.6, 12.446], [0.836, 10.179, 15.191], [7.872, 6.982, 7.621], [10.147, 10.115, 5.52], [5.003, 0.852, 5.284], [9.054, 8.436, 12.121], [0.825, 8.025, 10.039], [0.218, 3.897, 7.54], [9.258, 3.474, 12.06], [10.143, 4.35, 10.964], [9.927, 5.966, 6.104], [1.153, 6.205, 8.102], [6.576, 9.144, 11.683], [7.592, 0.254, 5.294], [0.728, 1.302, 15.2], [3.555, 4.084, 8.048], [7.476, 0.734, 10.086], [7.416, 9.045, 14.527], [4.646, 3.27, 12.301], [2.224, 4.612, 13.257], [6.264, 4.364, 6.289], [4.72, 4.856, 11.959], [0.012, 9.534, 13.921], [1.948, 3.479, 11.971], [4.898, 4.13, 8.961], [9.999, 10.487, 10.085], [6.743, 2.852, 5.839], [3.355, 4.049, 6.422], [1.925, 5.483, 10.336], [0.94, 9.397, 7.672], [4.732, 4.597, 5.734], [8.635, 9.6, 5.821], [7.847, 8.549, 9.645], [4.529, 9.54, 21.901], [5.538, 4.228, 16.658], [2.562, 3.717, 14.544], [8.544, 4.424, 15.984], [9.624, 4.24, 17.798], [7.298, 0.794, 23.66], [2.0, 9.538, 21.694], [0.758, 2.54, 23.283], [7.298, 7.796, 23.672], [0.166, 9.687, 16.598], [7.298, 4.289, 23.667], [4.855, 4.294, 23.709], [1.706, 2.813, 16.1], [4.854, 7.788, 23.712], [4.533, 2.542, 21.896], [0.639, 4.503, 19.302], [7.972, 0.812, 19.825], [7.808, 9.139, 17.41], [8.461, 7.707, 20.181], [1.019, 5.63, 13.514], [6.003, 2.541, 23.289], [9.776, 9.54, 21.904], [9.927, 5.295, 14.714], [0.555, 4.636, 16.322], [4.471, 4.22, 18.26], [4.856, 0.793, 23.712], [7.249, 6.049, 21.711], [6.002, 9.54, 23.292], [8.504, 4.205, 19.976], [3.53, 6.05, 18.165], [7.079, 2.692, 19.575], [0.753, 6.041, 23.285], [1.626, 2.649, 19.549], [9.716, 7.947, 17.498], [0.829, 7.357, 18.57], [3.415, 7.79, 22.18], [5.997, 6.041, 23.292], [5.518, 9.888, 18.803], [3.035, 9.461, 17.995], [8.662, 7.792, 22.194], [5.369, 2.245, 18.65], [7.248, 9.542, 21.707], [7.425, 6.047, 19.617], [4.532, 6.043, 21.892], [10.11, 4.294, 23.714], [6.751, 2.344, 14.641], [2.051, 7.794, 23.658], [0.489, 1.012, 19.63], [9.778, 6.044, 21.899], [2.027, 6.029, 19.553], [7.392, 9.309, 19.456], [2.806, 3.048, 17.895], [3.418, 4.292, 22.177], [3.182, 1.298, 16.346], [0.312, 2.523, 17.672], [2.005, 2.543, 21.694], [3.084, 7.762, 20.1], [2.051, 4.288, 23.652], [4.134, 0.686, 18.162], [3.42, 0.791, 22.178], [8.666, 4.293, 22.192], [10.111, 0.792, 23.712], [9.78, 2.544, 21.9], [0.756, 9.538, 23.284], [2.413, 9.735, 14.956], [8.668, 0.792, 22.189], [2.051, 0.789, 23.648], [8.398, 6.196, 13.58], [4.42, 7.978, 18.308], [2.002, 6.047, 21.699], [10.109, 7.789, 23.716], [7.253, 2.546, 21.706], [9.517, 0.792, 17.967], [5.356, 7.681, 16.654], [6.009, 4.56, 19.529], [9.777, 3.611, 13.549], [6.444, 8.971, 16.017], [0.388, 9.53, 11.692], [3.156, 4.262, 20.098], [5.05, 10.286, 15.969], [5.43, 2.064, 13.519], [7.01, 3.459, 16.01], [6.086, 7.523, 19.403], [9.687, 9.389, 18.954], [8.085, 2.7, 17.781], [5.631, 1.035, 11.957], [8.956, 8.277, 14.115], [7.772, 4.099, 11.945], [3.112, 0.978, 19.884], [3.701, 1.65, 10.925], [8.758, 6.147, 18.05], [1.437, 9.486, 19.536]]}, "structure_after_r2SCAN": {"cell_angstrom": [10.5, 10.5, 29.0], "elements": "O O O O Si O O Si Si Si O O Si O O O O Si Si O O O O O Si Si O Si O O O O O Si Si Si O Si Si Si Si O O O O O O Si O O O O O O O O O O Si Si Si O O Si O O Si O O O Si O O O O O Hf O O Hf O O O O Hf O O O O O O O Hf O Hf O Hf O O Hf O O Hf Hf Hf Hf O Hf Hf O O Hf O O Hf O O O O O O Hf Hf O Hf O O O O O Hf Hf Hf O O Hf O Hf O O Hf O O O Dy O O O Ga Dy O O Ga Ga O O O O Ga O O Dy O Dy", "tags": "10110100000110001001000101100101011111111000110110010101111011101001000121111222212212211111221112221112111221121212212121112112121222221221122211111111111111111111", "positions_angstrom": [[9.549, 7.247, 15.448], [8.428, 9.501, 7.43], [1.316, 2.805, 9.581], [7.228, 6.616, 11.126], [6.46, 1.243, 5.954], [5.779, 5.453, 12.875], [7.334, 5.438, 5.671], [0.918, 10.482, 6.468], [5.293, 10.36, 8.199], [8.407, 6.592, 6.129], [3.147, 2.494, 6.037], [2.875, 7.927, 8.964], [7.658, 8.147, 11.156], [2.041, 4.934, 6.007], [6.105, 4.55, 7.921], [6.341, 0.931, 7.546], [5.066, 10.377, 9.799], [0.314, 2.493, 8.281], [7.405, 8.448, 8.126], [2.149, 10.297, 10.182], [0.814, 1.424, 7.19], [8.409, 8.034, 5.299], [5.873, 8.886, 7.737], [4.782, 5.074, 10.323], [0.693, 5.272, 6.875], [6.268, 0.084, 10.93], [9.239, 2.001, 11.418], [3.574, 0.929, 6.082], [9.287, 2.164, 8.674], [4.851, 2.622, 9.529], [3.861, 0.274, 7.558], [3.688, 0.984, 13.628], [2.281, 0.068, 5.57], [1.754, 9.172, 9.101], [3.449, 0.197, 15.021], [1.131, 4.084, 10.64], [3.303, 5.533, 12.616], [1.761, 6.793, 9.42], [8.972, 1.221, 10.008], [7.289, 5.591, 12.37], [0.595, 10.136, 15.126], [7.872, 6.982, 7.621], [10.147, 10.115, 5.52], [5.003, 0.852, 5.284], [8.987, 8.368, 12.046], [0.801, 8.026, 10.033], [0.218, 3.897, 7.54], [9.181, 3.512, 11.971], [10.08, 4.386, 10.882], [9.927, 5.966, 6.104], [1.153, 6.205, 8.102], [6.524, 9.182, 11.661], [7.592, 0.254, 5.294], [0.492, 1.254, 15.087], [3.555, 4.084, 8.048], [7.436, 0.759, 10.071], [7.187, 8.935, 14.404], [4.477, 3.256, 12.274], [2.1, 4.646, 13.257], [6.264, 4.364, 6.289], [4.602, 4.84, 11.958], [-0.237, 9.495, 13.872], [1.826, 3.512, 11.985], [4.898, 4.13, 8.961], [9.957, 10.48, 10.095], [6.743, 2.852, 5.839], [3.355, 4.049, 6.422], [1.91, 5.485, 10.33], [0.94, 9.397, 7.672], [4.732, 4.597, 5.734], [8.635, 9.6, 5.821], [7.835, 8.566, 9.635], [4.175, 9.457, 21.75], [5.291, 4.178, 16.542], [2.396, 3.733, 14.542], [8.335, 4.387, 15.852], [9.336, 4.173, 17.708], [6.944, 0.71, 23.51], [1.646, 9.455, 21.544], [0.404, 2.457, 23.132], [6.943, 7.713, 23.521], [-0.072, 9.657, 16.538], [6.943, 4.206, 23.516], [4.5, 4.211, 23.558], [1.434, 2.766, 15.998], [4.5, 7.705, 23.561], [4.179, 2.459, 21.745], [0.334, 4.418, 19.193], [7.645, 0.74, 19.67], [7.503, 9.067, 17.279], [8.117, 7.633, 20.028], [0.896, 5.672, 13.499], [5.649, 2.458, 23.139], [9.422, 9.456, 21.753], [9.778, 5.286, 14.664], [0.332, 4.605, 16.28], [4.179, 4.139, 18.112], [4.502, 0.71, 23.561], [6.895, 5.966, 21.561], [5.647, 9.457, 23.142], [8.183, 4.13, 19.824], [3.225, 5.963, 18.013], [6.757, 2.616, 19.434], [0.398, 5.958, 23.135], [1.311, 2.56, 19.414], [9.407, 7.865, 17.421], [0.518, 7.274, 18.456], [3.06, 7.707, 22.03], [5.643, 5.958, 23.142], [5.186, 9.809, 18.649], [2.72, 9.394, 17.819], [8.308, 7.709, 22.043], [5.054, 2.161, 18.517], [6.893, 9.459, 21.557], [7.089, 5.978, 19.474], [4.178, 5.959, 21.742], [9.756, 4.211, 23.563], [6.544, 2.238, 14.622], [1.697, 7.71, 23.508], [0.153, 0.942, 19.494], [9.424, 5.961, 21.749], [1.73, 5.948, 19.412], [7.046, 9.239, 19.312], [2.517, 2.943, 17.768], [3.064, 4.208, 22.027], [2.947, 1.258, 16.168], [0.005, 2.449, 17.537], [1.65, 2.46, 21.544], [2.762, 7.688, 19.942], [1.697, 4.204, 23.501], [3.812, 0.613, 18.014], [3.065, 0.708, 22.027], [8.311, 4.21, 22.042], [9.757, 0.709, 23.561], [9.426, 2.461, 21.749], [0.402, 9.455, 23.134], [2.161, 9.695, 14.812], [8.314, 0.709, 22.039], [1.697, 0.705, 23.498], [8.289, 6.191, 13.476], [4.094, 7.894, 18.13], [1.647, 5.964, 21.548], [9.754, 7.706, 23.565], [6.899, 2.463, 21.555], [9.202, 0.707, 17.828], [5.043, 7.621, 16.485], [5.687, 4.474, 19.395], [9.669, 3.633, 13.471], [6.167, 8.884, 15.862], [0.323, 9.499, 11.698], [2.844, 4.181, 19.948], [4.802, 10.225, 15.782], [5.23, 2.03, 13.485], [6.794, 3.428, 15.929], [5.752, 7.438, 19.229], [9.38, 9.316, 18.842], [7.769, 2.652, 17.634], [5.555, 1.064, 11.925], [8.758, 8.212, 14.026], [7.694, 4.125, 11.815], [2.777, 0.887, 19.728], [3.616, 1.629, 10.878], [8.444, 6.074, 17.927], [1.124, 9.414, 19.379]]}, "notes_on_the_results": {"known_limit": "Where our DFT code holds a lanthanide's 4f shell in the core, it uses pslibrary's PAW files with an added f projector. That projector was set by agreement with VASP, so a repeat in VASP isn't wholly independent. "}, "run_times": ["melt and quench of 2 cells with the learned potential PET-MAD, 64 runs (164 atoms): 2,379 to 7,115 s each on 4 vCPUs (AMD EPYC, Intel Xeon).", "r²SCAN relaxation in our DFT code, 128 runs (164 atoms): 133 to 1,207 s each on 16 vCPUs (AMD EPYC, Intel Xeon).", "HSE06 single point in our DFT code, 4 runs (164 atoms): 446 to 975 s each on 16 vCPUs (AMD EPYC, Intel Xeon)."]}